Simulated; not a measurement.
{"formula": "Nb5V", "space_group": "Cmmm", "property": "orbital make-up of the electronic states", "method": {"name": "r²SCAN, with Löwdin's projections of the states", "program": "our DFT code", "known_error": "In our tests on 61 crystals, our DFT code and VASP agreed within 0.05 eV on a centre and 1 point on a share nine times in ten, but another choice of orbitals often changes a share by 10 to 60% of itself, and typically moves a centre by 0.1 eV, or by 0.3 for an early metal's d and 0.7 for a metal's p."}, "notes": ["Our DFT code projects the states on free atoms' orbitals, made orthogonal by Löwdin's method, and our own script averages over energy, so counts and shares are approximate.", "A shell's centre is the mean energy of the middle 80% of its filled states, over all its element's atoms, and its marks are the means around their 10% and 90% points. Its count includes its share of the bonds, so a formally empty shell has one too.", "Energies are from the Fermi level, and states are counted down to −17 eV. A shell may have gaps between its marks, so its centre is a mean and needn't be a level. Weight in a distant band can pull a mark far out, and the centre too.", "Densities of states are of both spins, and are converged to about 5%, except beside narrow peaks and in dips. Those at the Fermi level are averaged over about 0.1 eV, so beside a steep edge they take in its tail.", "The rest of the states lies in shells that aren't named, such as most elements' outer s, or in no orbital, as between the atoms. Most metals' empty p shells aren't projected on, so their neighbours' counts and shares take in part of that weight.", "The remaining notes are on the crystal's structure and ground state.", "r²SCAN can give a metal moments that are too large, or that the real one lacks, and can choose the wrong order."], "values": {"filled_shells": {"Nb 4d": {"electrons_per_atom": 4.3, "centre_eV": -1.71, "lower_mark_eV": -3.3, "upper_mark_eV": -0.3}, "V 3d": {"electrons_per_atom": 3.8, "centre_eV": -1.49, "lower_mark_eV": -2.9, "upper_mark_eV": -0.3}}, "states_at_the_fermi_level_per_eV_per_atom": 1.17, "mean_states_per_eV_per_atom_in_ranges_from_the_fermi_level": {"−1.5 to 0 eV": 1.44, "−0.3 to 0 eV": 1.43, "0 to 0.3 eV": 1.04, "0 to 1.5 eV": 0.69}, "shares_at_the_fermi_level_percent": {"Nb 4d": 70, "V 3d": 14, "the rest": 15}, "states_at_the_fermi_level_per_eV_per_atom_of_its_element": {"Nb 4d": 0.99, "V 3d": 1.01}}, "structure": {"cell": {"a": 4.593, "b": 13.947, "c": 3.273}, "sites": [["Nb", "2a", 0, 0, 0], ["Nb", "4i", 0, 0.3364, 0], ["Nb", "4j", 0, 0.1639, 0.5], ["V", "2c", 0.5, 0, 0.5]], "relaxed_in": "r²SCAN", "starting_structure": "a calculated one from the Alexandria database"}, "ground_state": {"method": "r²SCAN", "program": "our DFT code", "energy_above_hull_meV_per_atom": 34, "magnetic_order": "antiferromagnetic"}, "notes_on_the_results": {"notes": ["Within 1.5 eV of the Fermi level the density of states, per eV and atom and averaged over about 0.1 eV, is highest (1.86) at −1.45 eV. It stays above half of that from −1.88 to +0.33 eV, which reaches beyond those 1.5 eV. Within 1.5 eV of the Fermi level it is lowest (0.44) at +1.15 eV."]}, "run_times": {"this_property": ["Our DFT code, r²SCAN single point with density of states (12 atoms, 8×8×8 k-mesh, 15×15×15 k-mesh for the density of states, spin-polarised): 73 s on 16 vCPUs (AMD EPYC)."]}}